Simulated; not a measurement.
{"formula": "V2Rh5Si", "space_group": "Pbam", "property": "magnetic ground state among collinear orders", "method": {"name": "r²SCAN", "program": "dft", "known_error": "On metals of V to Ni other than oxides and halides in our tests, it told rightly whether a magnet has a net moment or is an antiferromagnet in 82 of 96, made strong magnets' net moments 14% too large on average, and gave moments to 13 of 22 that have no magnetic order. Its competing phases and elements may have used any of our builds. Put on one zero, their energies agreed within 0.13 meV per atom in nine of ten, but about one magnetic run in fifty ended in another state."}, "notes": ["The moments are spins alone, and a site's is that within a sphere whose radius is about 0.4 of its atom's shortest bond.", "A label such as Rh2 counts that element's sites, in the structure's order.", "Plain r²SCAN's moments in the antiferromagnetic metals that we tested were about right where the measured ones are large, but 1 to 2 μB too high where those are about 2 μB or less. Plain r²SCAN also gives moments, small or large, to many metals that have no magnetic order."], "caution": "Some of these results are doubtful; see the notes after them.", "values": {"magnetic_order": "antiferromagnetic", "kind_of_order_is_decided_in_this_method": true, "net_moment_μB_per_formula_unit": 0.0, "site_moments_μB": {"V": [1.1, -1.1], "Rh2": [0.04, -0.04]}, "list_of_orders": [{"order": "the ground state's order (spins opposed in all of the V–V pairs at 3.47 Å, all at 3.88 Å and none at 5.24 Å)", "energy_meV_per_magnetic_atom": -7.5}, {"order": "parallel spins", "energy_meV_per_magnetic_atom": 0}, {"order": "spins opposed in 2/3 of the V–V pairs at 3.47 Å, all at 3.88 Å and all at 5.24 Å", "energy_meV_per_magnetic_atom": 27}, {"order": "spins opposed in 1/3 of the V–V pairs at 3.47 Å, none at 3.88 Å and half at 5.24 Å", "energy_meV_per_magnetic_atom": 28}]}, "structure": {"cell": {"a": 5.307, "b": 10.334, "c": 3.89}, "sites": [["V", "4g", 0.173, 0.143, 0], ["Rh", "2b", 0, 0, 0.5], ["Rh", "4g", 0.1841, 0.3964, 0], ["Rh", "4h", 0.0759, 0.7384, 0.5], ["Si", "2d", 0, 0.5, 0.5]], "relaxed_in": "r²SCAN", "starting_structure": "a calculated one from the Alexandria database"}, "ground_state": {"method": "r²SCAN", "program": "dft", "energy_above_hull_meV_per_atom": 0}, "notes_on_the_results": {"notes": ["By their coarse meshes of k-points, the list's energies can be several meV off.", "Spins are opposed in all of the V–V pairs at 3.45 Å and in all at 3.48 Å.", "This is the lowest state found from 14 collinear starts. The list's distances and energies, per V, are from rougher runs with fewer k-points, on the structure relaxed from parallel spins. With the two compared states relaxed and with the full k-points, this state lies 7.7 meV per V below parallel spins. The list leaves out further states, from +33 up."]}}